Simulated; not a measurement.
{"formula": "TaCo2Cu", "space_group": "P4/mmm", "property": "electric field gradients and quadrupole couplings", "method": {"name": "r²SCAN", "program": "dft", "known_error": "In our tests on 74 crystals, none a known magnet or with a U, 83 quadrupole couplings lay typically 10% from the measured ones, but small ones can be far off, and in four salts with nearly degenerate d orbitals Fe's Mössbauer splittings were mostly 1.6 to 3 times too large."}, "notes": ["The gradients are for atoms at rest. Vzz is the tensor's principal value of largest size. A coupling is the size of eQVzz/h, for the isotope's tabulated quadrupole moment Q (Stone, IAEA, INDC(NDS)-0833, 2021).", "Spin–orbit coupling is left out, which can move the gradients at and beside Ta. In our tests it moved some heavy elements' by next to nothing, and Bi's in Bi₂Se₃ by over half.", "The gradients are those of the magnetic state, whose order, uneven filling of the orbitals or slight distortion can give a site a gradient or an asymmetry that the structure's symmetry forbids. Where it makes a site's atoms differ, the largest is given. An NQR line leaves out the hyperfine field of that order, which would split it.", "The remaining notes are on the crystal's structure and ground state.", "r²SCAN puts the magnetic metals Cr, Fe and Co too low in energy beside many of their compounds, so one that has been made can seem unstable, most of all where that element is among its competing phases."], "caution": "Some of these results are doubtful; see the notes after them.", "structure": {"cell": {"a": 3.81, "c": 3.334}, "sites": [["Ta", "1a", 0, 0, 0], ["Co", "2e", 0, 0.5, 0.5], ["Cu", "1c", 0.5, 0.5, 0]], "relaxed_in": "r²SCAN", "starting_structure": "a calculated one from the Alexandria database"}, "values": {"sites": {"Ta": {"Vzz_1e21_V_per_m2": -0.4, "asymmetry": 0.0, "isotope": "181Ta", "quadrupole_coupling_size_MHz": 30.9, "highest_NQR_line_MHz": 6.62}, "Co": {"Vzz_1e21_V_per_m2": -2.89, "asymmetry": 0.3, "isotope": "59Co", "quadrupole_coupling_size_MHz": 29.4, "highest_NQR_line_MHz": 6.24}, "Cu": {"Vzz_1e21_V_per_m2": -0.94, "asymmetry": 0.0, "Vzz_axis": "along c", "isotope": "63Cu", "quadrupole_coupling_size_MHz": 5.01, "highest_NQR_line_MHz": 2.51}}}, "ground_state": {"method": "r²SCAN", "program": "dft", "energy_above_hull_meV_per_atom": 92, "magnetic_order": "antiferromagnetic"}, "notes_on_the_results": {"notes": ["By Löwdin's projections, Cu's d orbitals hold 9.64 electrons, and dxy + dx²−y² − (dxz + dyz)/2 − dz² is −0.05, with z along the axis of Vzz. These counts move charge from anions to cations, so they compare only between sites with like neighbours, and to about 0.03 electron. A positive imbalance makes Vzz more positive, but uneven p orbitals, which aren't counted, often outweigh it.", "At Ta and Co, a coarser mesh of k-points may change the gradient by up to a quarter, or by 0.04 × 10²¹ V/m² where it is small.", "The remaining notes are on the crystal's structure and ground state.", "Another structure of this formula, one built by analogy with a form of TaRh₂Cu, in space group Fm-3m, lies 58 meV per atom below the crystal.", "DFT often gives a metal weak moments that the real one lacks, so this one's may not be real."]}, "run_times": {"this_property": ["r²SCAN single point with electric field gradients, 2 runs (8 atoms, spin-polarised): 27 s (1,960 k-points) and 45 s (4,050 k-points) on 16 vCPUs.", "r²SCAN single point (8 atoms, 2,250 k-points, spin-polarised): 38 s on 16 vCPUs (AMD EPYC).", "Together these used 29 vCPU-minutes."]}}